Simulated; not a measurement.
{"formula": "BaCa2Y6O12", "space_group": "P-6", "property": "infrared spectrum", "method": {"name": "r²SCAN, from the harmonic vibrations at Γ and the Born charges", "program": "dft", "known_error": "In our tests of r²SCAN on 200 measured infrared and Raman lines of 41 crystals, half of the frequencies were within 1.6% and nine in ten within 7%, soft ones worst, but no intensity was compared with a measurement."}, "notes": ["By symmetry, the optical modes are 12A′ + 6E″, seen in Raman spectra alone; 8A″, seen in infrared spectra alone; and 14E′, seen in both Raman and infrared spectra.", "Only a few kinds of bond are examined in naming a mode's motion, so it may also stretch others.", "The lines are at their harmonic, transverse frequencies. Stability away from Γ wasn't calculated. Intensities are areas, averaged over directions and for a mole of the formula as it's written. A relative one has the largest as 100, and is null where symmetry forbids the line. Brackets give the direction of the field that is absorbed. Only the main shares of the kinetic energy are given.", "The remaining notes are on the crystal's structure and ground state.", "The gap in r²SCAN is typically 20 to 30% too narrow, by our tests."], "values": {"infrared_active_lines": 22, "strongest_line_cm-1": 253, "its_intensity_km_per_mol": 4955, "total_intensity_km_per_mol": 17753, "highest_polar_longitudinal_frequency_cm-1": 633, "lines": [{"frequency_cm-1": 44, "symmetry": "A″ (∥ c)", "relative_intensity": 0, "raman_active": false, "kinetic_energy": "Ba 84%"}, {"frequency_cm-1": 86, "symmetry": "E′ (⊥ c)", "relative_intensity": 0, "raman_active": true, "kinetic_energy": "Ba 48%, Y 32%"}, {"frequency_cm-1": 96, "symmetry": "A″ (∥ c)", "relative_intensity": 0, "raman_active": false, "kinetic_energy": "Ca 84%"}, {"frequency_cm-1": 98, "symmetry": "E″", "relative_intensity": null, "raman_active": true, "kinetic_energy": "Y 88%"}, {"frequency_cm-1": 110, "symmetry": "A′", "relative_intensity": null, "raman_active": true, "kinetic_energy": "Y 90%"}, {"frequency_cm-1": 111, "symmetry": "A″ (∥ c)", "relative_intensity": 2, "raman_active": false, "kinetic_energy": "Ca 87%"}, {"frequency_cm-1": 112, "symmetry": "E″", "relative_intensity": null, "raman_active": true, "kinetic_energy": "Y 89%"}, {"frequency_cm-1": 116, "symmetry": "E′ (⊥ c)", "relative_intensity": 26, "raman_active": true, "kinetic_energy": "O 42%, Ba 26%, Y 23%"}, {"frequency_cm-1": 117, "symmetry": "A′", "relative_intensity": null, "raman_active": true, "kinetic_energy": "Y 85%, O 15%"}, {"frequency_cm-1": 134, "symmetry": "E′ (⊥ c)", "relative_intensity": 2, "raman_active": true, "kinetic_energy": "Y 50%, Ca 38%"}, {"frequency_cm-1": 138, "symmetry": "A″ (∥ c)", "relative_intensity": 0, "raman_active": false, "kinetic_energy": "Y 79%, Ca 15%"}, {"frequency_cm-1": 165, "symmetry": "E′ (⊥ c)", "relative_intensity": 4, "raman_active": true, "kinetic_energy": "O 63%, Y 25%"}, {"frequency_cm-1": 173, "symmetry": "A′", "relative_intensity": null, "raman_active": true, "kinetic_energy": "O 95%"}, {"frequency_cm-1": 212, "symmetry": "A′", "relative_intensity": null, "raman_active": true, "kinetic_energy": "Y 81%, O 19%"}, {"frequency_cm-1": 222, "symmetry": "A′", "relative_intensity": null, "raman_active": true, "kinetic_energy": "Y 74%, O 26%"}, {"frequency_cm-1": 233, "symmetry": "E′ (⊥ c)", "relative_intensity": 4, "raman_active": true, "kinetic_energy": "Y 62%, Ca 29%"}, {"frequency_cm-1": 243, "symmetry": "E′ (⊥ c)", "relative_intensity": 15, "raman_active": true, "kinetic_energy": "Ca 53%, Y 27%, O 19%"}, {"frequency_cm-1": 253, "symmetry": "A″ (∥ c)", "relative_intensity": 100, "raman_active": false, "kinetic_energy": "O 81%, Y 16%", "motion": "stretches Y–O"}, {"frequency_cm-1": 259, "symmetry": "E″", "relative_intensity": null, "raman_active": true, "kinetic_energy": "O 93%", "motion": "stretches Y–O"}, {"frequency_cm-1": 286, "symmetry": "E′ (⊥ c)", "relative_intensity": 57, "raman_active": true, "kinetic_energy": "O 45%, Y 40%"}, {"frequency_cm-1": 289, "symmetry": "E′ (⊥ c)", "relative_intensity": 23, "raman_active": true, "kinetic_energy": "Y 45%, O 42%"}, {"frequency_cm-1": 295, "symmetry": "E″", "relative_intensity": null, "raman_active": true, "kinetic_energy": "O 95%", "motion": "stretches Y–O"}, {"frequency_cm-1": 304, "symmetry": "E′ (⊥ c)", "relative_intensity": 55, "raman_active": true, "kinetic_energy": "O 74%, Y 21%", "motion": "stretches Y–O"}, {"frequency_cm-1": 306, "symmetry": "A″ (∥ c)", "relative_intensity": 2, "raman_active": false, "kinetic_energy": "O 98%", "motion": "stretches Y–O"}, {"frequency_cm-1": 325, "symmetry": "A′", "relative_intensity": null, "raman_active": true, "kinetic_energy": "O 86%", "motion": "stretches Y–O"}, {"frequency_cm-1": 347, "symmetry": "E′ (⊥ c)", "relative_intensity": 1, "raman_active": true, "kinetic_energy": "O 90%", "motion": "stretches Y–O"}, {"frequency_cm-1": 354, "symmetry": "A′", "relative_intensity": null, "raman_active": true, "kinetic_energy": "O 95%", "motion": "stretches Y–O"}, {"frequency_cm-1": 360, "symmetry": "A″ (∥ c)", "relative_intensity": 12, "raman_active": false, "kinetic_energy": "O 96%", "motion": "stretches Y–O"}, {"frequency_cm-1": 362, "symmetry": "E″", "relative_intensity": null, "raman_active": true, "kinetic_energy": "O 96%", "motion": "stretches Y–O"}, {"frequency_cm-1": 391, "symmetry": "A′", "relative_intensity": null, "raman_active": true, "kinetic_energy": "O 85%"}, {"frequency_cm-1": 422, "symmetry": "E′ (⊥ c)", "relative_intensity": 23, "raman_active": true, "kinetic_energy": "O 95%", "motion": "stretches Y–O"}, {"frequency_cm-1": 428, "symmetry": "E″", "relative_intensity": null, "raman_active": true, "kinetic_energy": "O 93%", "motion": "stretches Y–O"}, {"frequency_cm-1": 429, "symmetry": "A″ (∥ c)", "relative_intensity": 12, "raman_active": false, "kinetic_energy": "O 94%", "motion": "stretches Y–O"}, {"frequency_cm-1": 433, "symmetry": "E′ (⊥ c)", "relative_intensity": 15, "raman_active": true, "kinetic_energy": "O 97%", "motion": "stretches Y–O"}, {"frequency_cm-1": 474, "symmetry": "A′", "relative_intensity": null, "raman_active": true, "kinetic_energy": "O 88%", "motion": "stretches Y–O"}, {"frequency_cm-1": 491, "symmetry": "A′", "relative_intensity": null, "raman_active": true, "kinetic_energy": "O 94%", "motion": "stretches Y–O"}, {"frequency_cm-1": 505, "symmetry": "A′", "relative_intensity": null, "raman_active": true, "kinetic_energy": "O 87%", "motion": "stretches Y–O"}, {"frequency_cm-1": 557, "symmetry": "E′ (⊥ c)", "relative_intensity": 2, "raman_active": true, "kinetic_energy": "O 92%", "motion": "stretches Y–O"}, {"frequency_cm-1": 596, "symmetry": "A′", "relative_intensity": null, "raman_active": true, "kinetic_energy": "O 99%", "motion": "stretches Y–O"}, {"frequency_cm-1": 620, "symmetry": "E′ (⊥ c)", "relative_intensity": 3, "raman_active": true, "kinetic_energy": "O 93%", "motion": "stretches Y–O"}]}, "structure": {"cell": {"a": 10.207, "c": 3.379}, "sites": [["Ba", "1a", 0, 0, 0], ["Ca", "1c", "1/3", "2/3", 0], ["Ca", "1f", "2/3", "1/3", 0.5], ["Y", "3j", 0.0008, 0.3481, 0], ["Y", "3k", 0.3471, 0.3467, 0.5], ["O", "3j", 0.1125, 0.8051, 0], ["O", "3j", 0.5288, 0.3922, 0], ["O", "3k", 0.1315, 0.5261, 0.5], ["O", "3k", 0.2777, 0.0985, 0.5]], "relaxed_in": "r²SCAN", "starting_structure": "a calculated one from the Materials Project"}, "ground_state": {"method": "r²SCAN", "program": "dft", "energy_above_hull_meV_per_atom": 39, "magnetic_order": "none"}, "notes_on_the_results": {"notes": ["The Born charges, as means over directions and each element's atoms, are 2.72 for Ba, 2.47 for Ca, 3.73 for Y and −2.50 for O. A line's dipole needn't follow from the mean Born charges, since their principal values run from 2.06 to 3.05 for Ba and from −3.08 to −2.00 for O."]}, "run_times": {"this_property": ["r²SCAN DFPT Γ-point phonons, permittivity and Born charges with their ground state (21 atoms, 63 k-points, further k-points of its own for the field's response): 92 s on 16 vCPUs (Intel Xeon)."]}}